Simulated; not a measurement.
{"formula": "C18H16CuNa2O16", "space_group": "P-1", "property": "effective masses", "method": {"name": "r²SCAN+rVV10 without spin–orbit coupling or phonons, as the bare bands' conductivity masses, averaged over each edge's carriers at 300 K", "program": "The DFT code and BoltzTraP2 26.3.1", "known_error": "We have no test on magnets or on bands as narrow as its electrons' and holes', whose masses depend strongly on the functional, and whose real carriers often hop as small polarons."}, "notes": ["A carrier's mass is the harmonic mean over directions.", "The distance to the next band is the least at one k-point, among the states within 0.1 eV of the edge.", "A density-of-states mass is that of one band with both spins which would hold as many carriers.", "The moments are held in their order, which a real crystal may have lost at 300 K. Another order, even of nearly the same energy, can halve or double a heavy mass.", "Values are capped at 50 mₑ. A heavier mass is only rough, and the interpolation's noise can make it far too light.", "Coordinates of k are in the reciprocal axes of the conventional cell.", "The remaining notes are on the crystal's structure and ground state.", "r²SCAN binds monovalent Cu in oxides too weakly against divalent Cu and the metal, by about 0.1 eV for each Cu atom in our test against measurement. So it makes Cu₂O unstable against CuO and Cu, though the real one is stable.", "Without a U, the gap in r²SCAN+rVV10 of a compound with moments on an open d shell can be several times too narrow.", "r²SCAN+rVV10 can choose the wrong magnetic order, or give one to a crystal that really has none."], "caution": "Some of these results are doubtful; see the notes after them.", "structure": {"cell": {"a": 6.736, "b": 6.783, "c": 11.875, "alpha": 105.26, "beta": 93.48, "gamma": 108.53}, "sites": [["Na", "2i", 0.3847, 0.3503, 0.8762], ["Cu", "1a", 0, 0, 0], ["H", "2i", 0.0145, 0.394, 0.7714], ["H", "2i", -0.0029, 0.7019, 0.5841], ["H", "2i", 0.0605, 0.8408, 0.2112], ["H", "2i", 0.1693, 0.4705, 0.0934], ["H", "2i", 0.129, 0.2137, 0.6352], ["H", "2i", 0.1905, 0.6834, 0.413], ["H", "2i", 0.2176, 0.6585, 0.0358], ["H", "2i", 0.2326, 0.1533, 0.3555], ["C", "2i", 0.1462, 0.8011, 0.81], ["C", "2i", 0.1655, 0.732, 0.5976], ["C", "2i", 0.2726, 0.7219, 0.5015], ["C", "2i", 0.2733, 0.7835, 0.711], ["C", "2i", 0.3923, 0.1437, 0.1528], ["C", "2i", 0.4003, 0.2493, 0.5869], ["C", "2i", 0.4012, 0.1838, 0.3683], ["C", "2i", 0.4897, 0.7626, 0.5181], ["C", "2i", 0.4925, 0.8267, 0.7286], ["O", "2i", -0.0076, 0.639, 0.8106], ["O", "2i", 0.046, 0.2579, 0.7575], ["O", "2i", 0.1951, 0.9882, 0.8848], ["O", "2i", 0.2034, -0.0029, 0.1232], ["O", "2i", 0.195, 0.2089, 0.5609], ["O", "2i", 0.253, 0.5325, 0.0388], ["O", "2i", 0.4776, 0.2624, 0.0942], ["O", "2i", 0.492, 0.2909, 0.6869]], "relaxed_in": "r²SCAN+rVV10", "starting_structure": "a measured one from the Crystallography Open Database"}, "values": {"electron_mass_mₑ": 47, "electron_masses_by_direction_mₑ": {"at 18° from a": 26, "at 20° from the normal to the ab plane": 42, "at 22° from b": "over 50"}, "electron_density_of_states_mass_mₑ": 9.3, "effective_density_of_conduction_states_at_300_K_per_cm3": 7.2e+20, "conduction_bottom_at": "zone-boundary point k = (0, 0.5, −0.5)", "distance_to_the_next_conduction_band_of_its_spin_eV": 1.31, "distance_to_the_conduction_bottom_of_the_other_spin_eV": 1.35, "hole_mass_mₑ": 18, "hole_masses_by_direction_mₑ": {"at 9° from [10−1]": 7.6, "at 20° from [1−11]": 45, "at 24° from [110]": "over 50"}, "hole_density_of_states_mass_mₑ": 6.1, "effective_density_of_valence_states_at_300_K_per_cm3": 3.8e+20, "valence_top_at": "zone-boundary point k = (0.5, 0, 0)", "distance_to_the_next_valence_band_of_its_spin_eV": 0.45, "distance_to_the_valence_top_of_the_other_spin_eV": 0.43}, "ground_state": {"method": "r²SCAN+rVV10", "program": "dft", "energy_above_hull_meV_per_atom": 125, "magnetic_order": "ferromagnetic", "kind_of_order_is_decided_in_this_method": false}, "notes_on_the_results": {"notes": ["Electrons, whose edge lies at the zone-boundary point k = (0, 0.5, −0.5): 26.5 mₑ at 18° from a, 41.6 at 20° from the normal to the ab plane and 700 at 22° from b, with a harmonic mean of 47.5. Their density-of-states mass, that of one band with both spins which would hold as many carriers as all their valleys do, is 9.35 mₑ. At the edge's own wavevector, the next band of its spin lies 1.45 eV higher. Among the states within 0.1 eV of the edge, that vertical distance falls to about 1.31 eV. The other spin's edge lies about 1.35 eV higher.", "Holes, whose edge lies at the zone-boundary point k = (0.5, 0, 0): 7.62 mₑ at 9° from [10−1], 45.2 at 20° from [1−11] and 71 at 24° from [110], with a harmonic mean of 17.9. Their density-of-states mass, that of one band with both spins which would hold as many carriers as all their valleys do, is 6.11 mₑ. At the edge's own wavevector, the next band of its spin lies 0.59 eV lower. Among the states within 0.1 eV of the edge, that vertical distance falls to about 0.45 eV. The other spin's edge lies about 0.43 eV lower.", "The gap of these bands, 1.76 eV, is well under HSE06's, 3.63, but HSE06 can overstate the gaps of such compounds, so either may be the nearer.", "The remaining notes are on the crystal's structure and ground state.", "Its volume ends 5% smaller than in the measured structure from which it began.", "The magnetic order is undecided, since the lowest states are too close to rank with confidence."]}, "run_times": {"this_property": ["r²SCAN+rVV10 single point with band energies, 4 runs (53 atoms, 96 k-points, spin-polarised): from 89 s (bands at 62 k-points) to 3.2 min (bands at 320 k-points) on 16 vCPUs (AMD EPYC), summing to 9.0 min.", "BoltzTraP2, band interpolation and Boltzmann transport (53 atoms, 3 bands, 259 irreducible k-points): 2 s on 4 vCPUs (Intel Xeon).", "Together these used 2.4 vCPU-hours."]}}